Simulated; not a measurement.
{"formula": "Ag2CrZr2S6", "space_group": "P2/c", "property": "magnetic ground state among collinear orders", "method": {"name": "r²SCAN", "program": "dft", "known_error": "On metals of V to Ni other than oxides and halides in our tests, it told rightly whether a magnet has a net moment or is an antiferromagnet in 82 of 96, made strong magnets' net moments 14% too large on average, and gave moments to 13 of 22 that have no magnetic order. Its competing phases and elements may have used any of our builds. Put on one zero, their energies agreed within 0.13 meV per atom in nine of ten, but about one magnetic run in fifty ended in another state."}, "notes": ["The moments are spins alone, and a site's is that within a sphere whose radius is about 0.4 of its atom's shortest bond.", "A label such as Zr1 counts that element's sites, in the structure's order.", "Plain r²SCAN's moments in the antiferromagnetic metals that we tested were about right where the measured ones are large, but 1 to 2 μB too high where those are about 2 μB or less. Plain r²SCAN also gives moments, small or large, to many metals that have no magnetic order.", "Without a U, r²SCAN can turn an insulating sulfide or selenide with moments into a metal, as r²SCAN did GaV₄S₈ in our tests, though most such metals had no gap in HSE06 either."], "caution": "Some of these results are doubtful; see the notes after them.", "values": {"magnetic_order": "antiferromagnetic", "kind_of_order_is_decided_in_this_method": false, "net_moment_μB_per_formula_unit": 0.0, "site_moments_μB": {"Cr": [2.74, -2.74], "Zr1": [0.18, -0.18], "Zr2": [0.03, -0.03]}}, "structure": {"cell": {"a": 6.539, "b": 10.842, "c": 6.267, "beta": 90.41}, "sites": [["Ag", "2e", 0, 0.101, 0.25], ["Ag", "2e", 0, 0.73, 0.25], ["Cr", "2f", 0.5, 0.7511, 0.25], ["Zr", "2f", 0.5, 0.0826, 0.25], ["Zr", "2f", 0.5, 0.4167, 0.25], ["S", "4g", 0.2732, 0.0899, 0.9073], ["S", "4g", 0.2776, 0.2506, 0.4292], ["S", "4g", 0.284, 0.4096, 0.9093]], "relaxed_in": "r²SCAN", "starting_structure": "a calculated one from the Alexandria database"}, "ground_state": {"method": "r²SCAN", "program": "dft", "energy_above_hull_meV_per_atom": 89}, "notes_on_the_results": {"notes": ["By their coarse meshes of k-points, the list's energies can be several meV off.", "The runs in the list of orders had another structure, spin state or filling of the orbitals than the ground state, so their energies don't measure the coupling of its spins.", "The crystal's relaxation began in space group C2/m with 11 atoms in the primitive cell, and didn't keep that symmetry.", "The magnetic order is undecided, since the lowest states are too close to rank with confidence. One of them has a net moment of 2.5 μB per formula unit, and the values are for another. Spins are parallel out to 6.27 Å, and opposed in all of the Cr–Cr pairs at 6.28 Å and in all at 6.54 Å. The spins form (110) layers 2.8 Å apart, two up and two down. With its spins parallel, the net moment is 2.52 μB per formula unit, which counts the spin outside the spheres too.", "This is the lowest state found from 18 collinear starts. The list's distances and energies, per Cr, are from rougher runs with fewer k-points, on one structure from earlier in the search, far from the final one. With the two compared states relaxed and with the full k-points, this state lies 3.2 meV per Cr below parallel spins. The list leaves out further states, from +22 up.", "This order ends lower than in the list, after a relaxation that shifts atoms by up to 4.21 Å.", "Parallel spins gain 145 meV per Cr by a distortion that changes the crystal's symmetry, to which an opposed order led, and the comparison allows for that.", "The ground state's Fermi level lies about 0.4 eV above a gap of about 1.0 eV, with 4 electrons between them for every 44 atoms."]}}